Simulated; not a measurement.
{"formula": "CeZn3As3", "space_group": "Ama2", "property": "band gap", "method": {"name": "HSE06, without phonons or spin–orbit coupling", "program": "dft", "known_error": "We have no test on such magnets, and in our tests on 44 magnetic insulators of 3d metals HSE06 missed the measured gap by 0.7 eV on average."}, "notes": ["Whether the gap is direct is judged in the zone of the magnetic cell, which is twice as large as the crystal's primitive cell and folds its bands.", "The remaining notes are on the crystal's structure and ground state.", "r²SCAN leaves the 4f electron of trivalent Ce at the Fermi level, which can make an insulator a metal. A partly filled 4f shell has several states in r²SCAN, and a calculation can end in one that is up to 0.1 eV per atom above the lowest.", "r²SCAN can choose the wrong magnetic order, or give one to a crystal that really has none."], "caution": "The crystal's structure or ground state is in some doubt; see the notes after the results.", "values": {"band_gap_eV": 0.74, "gap_type": "indirect", "least_direct_gap_eV": 0.78}, "structure": {"cell": {"a": 20.51, "b": 7.232, "c": 4.162}, "sites": [["Ce", "4a", 0, 0, 0], ["Zn", "4b", 0.25, 0.1947, 0.4159], ["Zn", "8c", 0.1306, 0.3318, 0.0058], ["As", "4b", 0.25, 0.3635, 0.9107], ["As", "8c", 0.0884, 0.166, 0.5026]], "relaxed_in": "r²SCAN", "starting_structure": "a calculated one, made by putting other elements into a structure from the Materials Project or the Crystallography Open Database and relaxing it with the learned potential PET-OMat"}, "ground_state": {"method": "r²SCAN", "program": "dft", "energy_above_hull_meV_per_atom": 0, "band_gap_eV": 0.51, "magnetic_order": "antiferromagnetic", "kind_of_order_is_decided_in_this_method": false}, "notes_on_the_results": {"notes": ["The remaining notes are on the crystal's structure and ground state.", "The magnetic order is undecided, since the lowest states are too close to rank with confidence.", "The gap depends on the order: in r²SCAN and on the same k-points, another state, with a net moment of 1.0 μB per formula unit, has a gap that is 0.08 eV narrower."]}, "run_times": {"this_property": ["HSE06 single point with band energies, 2 runs (28 atoms, 15 k-points, bands at 7 k-points, spin-polarised): 17 to 31 min each on 32 vCPUs (Intel Xeon).", "PBEsol+U single point, 2 runs (28 atoms, 6 k-points, spin-polarised): 97 s to 9.6 min each on 4 vCPUs (Intel Xeon).", "PBEsol+U search for the lowest filling of the orbitals (28 atoms, 6 k-points, spin-polarised, light settings): 5.2 min on 4 vCPUs (Intel Xeon).", "Together these used 27 vCPU-hours."]}}